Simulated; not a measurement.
{"formula": "Ta5Mo", "space_group": "C2/m", "property": "optical response and colour of a metal", "method": {"name": "r²SCAN", "program": "dft", "known_error": "In our tests on 21 metals, its reflectance near 633 nm missed the measured one by 4 percentage points in the median, but by 19 to 28 in copper, TiN and AuAl₂, and in an earlier test by 38 in VN."}, "notes": ["The spectrum is that of independent particles, without local fields or spin–orbit coupling. The free electrons' damping isn't calculated, but taken as 0.1 eV. The transitions between bands are smeared by 0.1 eV, and their lifetimes, which would smooth peaks and dips, are left out.", "A reflectance is a flat surface's at normal incidence, and the colour is that of its mirror reflection in daylight. They and ε are means over polarisations. The film is free-standing and has that mean ε, and the sunlight is AM1.5G. The sphere is far smaller than the wavelength, and a value for a range is a mean over photon energy. The dip is the lowest clear local minimum from 390 to 750 nm, and its place is only rough.", "The lowest plasmon is taken as the first energy at which ε₁ rises through zero with an ε₂ under 2, or under 5 if that zero is sharp. The strongest peak of energy loss can lie far higher. Over 8 eV ε₁ often grazes zero, so the plasmon can be many eV wide, and another zero could have counted. Its energy hasn't been tested against measurement."], "structure": {"cell": {"a": 10.385, "b": 3.247, "c": 6.592, "beta": 108.29}, "sites": [["Ta", "2a", 0, 0, 0], ["Ta", "4i", 0.3347, 0, 0.1739], ["Ta", "4i", 0.3409, 0, 0.6625], ["Mo", "2c", 0, 0, 0.5]], "relaxed_in": "r²SCAN", "starting_structure": "a calculated one from the Alexandria database"}, "values": {"unscreened_plasma_energy_of_free_electrons_eV": 6.9, "least_unscreened_plasma_energy_over_polarisations_eV": 5.65, "polarisation_of_plasmon_and_onset": "in the direction in which the crystal conducts best", "lowest_plasmon_eV": 22.07, "interband_onset_eV": null, "reflectance_percent": {"450 nm": 49, "550 nm": 46, "633 nm": 49, "650 nm": 51}, "permittivity_at_633_nm": {"ε1": -0.93, "ε2": 14}, "dip_in_reflectance": {"wavelength_nm": 530, "reflectance_percent": 46}, "interband_ε2": {"0.5 eV": 72, "0.75 eV": 44, "1 eV": 25, "1.25 eV": 14, "1.5 eV": 12, "2 eV": 14, "3 eV": 18, "5 eV": 16}, "plasmonic_quality_−ε1/ε2_at_633_nm": 0.07, "colour_CIELAB": {"L*": 74, "a*": 3, "b*": -1, "C*": 3}, "sunlight_absorbed_by_an_opaque_piece_percent": 35, "daylight_through_a_10_nm_film_percent": 29, "width_of_hyperbolic_range_eV": 0.0, "absorption_of_a_small_sphere_in_water_um2_per_um3": {"400 to 700 nm": 14, "700 to 1350 nm": 5.3}, "mean_interband_ε2_from_800_to_2500_nm": 30}, "ground_state": {"method": "r²SCAN", "program": "dft", "energy_above_hull_meV_per_atom": 16, "magnetic_order": "none"}, "notes_on_the_results": {"notes": ["The free electrons' plasma energy is 6.90 eV (7.7 along b, 7.2 along c and 5.7 perpendicular to the bc plane). The plasmon is given for light polarised in the direction in which the crystal conducts best. That polarisation's ε₁ first rises through zero at 2.06 eV, but with an ε₂ of 13 that is too damped to count as a plasmon. The lowest zero that is sharp, or has little loss, is the plasmon at 22.07 eV.", "Up to 8 eV, the mean ε₂ of the transitions between bands has local peaks of 18 at 3.2 eV and 18 at 5.6 eV. For light polarised in the direction in which the crystal conducts best, the ε₂ of the transitions between bands is already over 1 at 0.3 eV, the lowest energy that is looked at, so no onset is given. A clear window, in which it stays under 1 just above the plasmon, is looked for only where the plasmon lies under 5 eV.", "At 633 nm, by axis, ε is −1.8 + 13i along b, −1.6 + 14i nearly perpendicular to the bc plane and 0.64 + 15i at 6° from c.", "The absorption of a small sphere of it in water has no strong, clear peak between 0.5 and 5 eV, but rises to 30 μm² per μm³ by 5 eV. The sphere's plasmon needs ε₁ near −3.5 and a small ε₂.", "From 3.56 eV to 4.51 eV, ε₁ is negative for one polarisation and positive for another, and that is the widest of several such stretches. But to count as hyperbolic it has to be larger in size than ε₂ in both, and no such range is 0.05 eV wide. Within that stretch it comes nearest at 4.36 eV, where ε is −0.59 + 14i along b and 1.3 + 14i perpendicular to the ab plane."]}, "run_times": {"this_property": ["r²SCAN single point with independent-particle optics (6 atoms, 675 k-points, 104 bands, k·p interpolation between the k-points): 2.0 min on 4 vCPUs (AMD EPYC)."]}}